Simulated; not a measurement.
{"series": "Ions by the loss of I from BiIₙ, in the gas", "what_changes": "the number of I ligands, n", "about": "These values are gathered from the members' own records, and the series may have further members that aren't given here. A pair of members is compared in the methods that have both. The methods disagree on it if two put it in opposite orders, each by more than any stated margin, and it's otherwise too close to tell if one is within that margin. Signs are counted likewise. A percentage is null where the mean size is within the margin. Agreement between methods doesn't show that they're right.", "quantities": [{"quantity": "the threshold at 0 K of dissociative attachment, with the electron on what is lost, in eV", "methods_and_checks": ["A threshold is the least energy that an electron has to bring for the parts at rest, with no barrier or resonance calculated, and a negative one means that the step gives out energy. Single points in PySCF, in a triple-zeta basis with diffuse functions (quadruple zeta for CCSD(T)), on ωB97X-D3(BJ) structures, with a shared spin–orbit shift and, unless the value is vertical, zero-point energy. A member may never have been made. Each ion has the lowest form that any start reached. Other isomers weren't searched for, and may lie lower. Thresholds of attachment aren't checked against measurements."], "members": [{"member": "e⁻ + BiI → Bi + I⁻", "ωB97M-V": -0.86, "PBE0-D3(BJ)": -0.74, "r²SCAN-D4": -0.81, "B2GP-PLYP-D3(BJ)": -0.74, "CCSD(T)": -1.01}, {"member": "e⁻ + BiI2 → BiI + I⁻", "ωB97M-V": -1.31, "PBE0-D3(BJ)": -1.17, "r²SCAN-D4": -1.25, "B2GP-PLYP-D3(BJ)": -1.15, "CCSD(T)": -1.37}, {"member": "e⁻ + BiI3 → BiI2 + I⁻", "ωB97M-V": -1.14, "PBE0-D3(BJ)": -0.99, "r²SCAN-D4": -1.08, "B2GP-PLYP-D3(BJ)": -0.94, "CCSD(T)": -1.12}], "agreement": {"margin": 0.05, "all methods": {"on_each_member's_sign": {"agree": 3, "disagree": 0}, "on_each_pair's_order": {"agree": 3, "disagree": 0}}, "PBE0-D3(BJ) against ωB97M-V": {"on_each_member's_sign": {"agree": 3, "disagree": 0}, "on_each_pair's_order": {"agree": 3, "disagree": 0}, "mean_difference": 0.137, "mean_absolute_difference_as_percent_of_the_mean_size": 12.4, "mean_absolute_difference_in_changes_between_members_as_percent_of_their_mean_size": 6.7}, "r²SCAN-D4 against ωB97M-V": {"on_each_member's_sign": {"agree": 3, "disagree": 0}, "on_each_pair's_order": {"agree": 3, "disagree": 0}, "mean_difference": 0.0567, "mean_absolute_difference_as_percent_of_the_mean_size": 5.1, "mean_absolute_difference_in_changes_between_members_as_percent_of_their_mean_size": 2.2}, "B2GP-PLYP-D3(BJ) against ωB97M-V": {"on_each_member's_sign": {"agree": 3, "disagree": 0}, "on_each_pair's_order": {"agree": 3, "disagree": 0}, "mean_difference": 0.16, "mean_absolute_difference_as_percent_of_the_mean_size": 14.5, "mean_absolute_difference_in_changes_between_members_as_percent_of_their_mean_size": 17.8}, "CCSD(T) against ωB97M-V": {"on_each_member's_sign": {"agree": 3, "disagree": 0}, "on_each_pair's_order": {"agree": 3, "disagree": 0}, "mean_difference": -0.0633, "mean_absolute_difference_as_percent_of_the_mean_size": 6.9, "mean_absolute_difference_in_changes_between_members_as_percent_of_their_mean_size": 37.8}}}, {"quantity": "the threshold at 0 K of dissociative ionisation, in eV", "methods_and_checks": ["A threshold is the least energy that an electron has to bring for the parts at rest, with no barrier or resonance calculated, and a negative one means that the step gives out energy. Single points in PySCF, in a triple-zeta basis with diffuse functions (quadruple zeta for CCSD(T)), on ωB97X-D3(BJ) structures, with a shared spin–orbit shift and, unless the value is vertical, zero-point energy. A member may never have been made. Each ion has the lowest form that any start reached. Other isomers weren't searched for, and may lie lower. The check that follows covers only the members that are marked as within it. On 16 measured thresholds of dissociative ionisation (of halomethanes, three hydrides and three carbonyls), ωB97M-V is off by a mean of 0.25 eV (2.1%), which passes the limit of 3% that was set beforehand, as do its trends."], "members": [{"member": "e⁻ + BiI → Bi⁺ + I + 2 e⁻", "note": "One determinant may give only part of the spin–orbit lowering of the free Bi⁺, so thresholds that produce it may be too high.", "ωB97M-V": 9.28, "PBE0-D3(BJ)": 9.59, "r²SCAN-D4": 9.68, "B2GP-PLYP-D3(BJ)": 9.4, "CCSD(T)": 9.23}, {"member": "e⁻ + BiI2 → BiI⁺ + I + 2 e⁻", "ωB97M-V": 9.46, "PBE0-D3(BJ)": 9.61, "r²SCAN-D4": 9.61, "B2GP-PLYP-D3(BJ)": 9.5, "CCSD(T)": 9.34}, {"member": "e⁻ + BiI3 → BiI2⁺ + I + 2 e⁻", "ωB97M-V": 9.62, "PBE0-D3(BJ)": 9.68, "r²SCAN-D4": 9.62, "B2GP-PLYP-D3(BJ)": 9.63, "CCSD(T)": 9.5}], "agreement": {"margin": 0.05, "all methods": {"on_each_member's_sign": {"agree": 3, "disagree": 0}, "on_each_pair's_order": {"agree": 0, "disagree": 2, "too_close_to_tell": 1}}, "PBE0-D3(BJ) against ωB97M-V": {"on_each_member's_sign": {"agree": 3, "disagree": 0}, "on_each_pair's_order": {"agree": 2, "disagree": 0, "too_close_to_tell": 1}, "mean_difference": 0.173, "mean_absolute_difference_as_percent_of_the_mean_size": 1.8, "mean_absolute_difference_in_changes_between_members_as_percent_of_their_mean_size": 73.5}, "r²SCAN-D4 against ωB97M-V": {"on_each_member's_sign": {"agree": 3, "disagree": 0}, "on_each_pair's_order": {"agree": 0, "disagree": 2, "too_close_to_tell": 1}, "mean_difference": 0.183, "mean_absolute_difference_as_percent_of_the_mean_size": 1.9, "mean_absolute_difference_in_changes_between_members_as_percent_of_their_mean_size": 117.6}, "B2GP-PLYP-D3(BJ) against ωB97M-V": {"on_each_member's_sign": {"agree": 3, "disagree": 0}, "on_each_pair's_order": {"agree": 3, "disagree": 0}, "mean_difference": 0.0567, "mean_absolute_difference_as_percent_of_the_mean_size": 0.6, "mean_absolute_difference_in_changes_between_members_as_percent_of_their_mean_size": 32.4}, "CCSD(T) against ωB97M-V": {"on_each_member's_sign": {"agree": 3, "disagree": 0}, "on_each_pair's_order": {"agree": 3, "disagree": 0}, "mean_difference": -0.0967, "mean_absolute_difference_as_percent_of_the_mean_size": 1.0, "mean_absolute_difference_in_changes_between_members_as_percent_of_their_mean_size": 20.6}}}, {"quantity": "the threshold at 0 K of dissociative attachment, with the electron on what remains, in eV", "methods_and_checks": ["A threshold is the least energy that an electron has to bring for the parts at rest, with no barrier or resonance calculated, and a negative one means that the step gives out energy. Single points in PySCF, in a triple-zeta basis with diffuse functions (quadruple zeta for CCSD(T)), on ωB97X-D3(BJ) structures, with a shared spin–orbit shift and, unless the value is vertical, zero-point energy. A member may never have been made. Each ion has the lowest form that any start reached. Other isomers weren't searched for, and may lie lower. Thresholds of attachment aren't checked against measurements."], "members": [{"member": "e⁻ + BiI → Bi⁻ + I", "ωB97M-V": 0.92, "PBE0-D3(BJ)": 1.11, "r²SCAN-D4": 1.08, "B2GP-PLYP-D3(BJ)": 1.13, "CCSD(T)": 0.9}, {"member": "e⁻ + BiI2 → BiI⁻ + I", "note": "The methods disagree on the spin of BiI⁻: the quartet is lower in r²SCAN-D4, by up to 0.04 eV. The relaxed BiI⁻ is taken as the doublet in every method.", "ωB97M-V": -0.22, "PBE0-D3(BJ)": 0.06, "r²SCAN-D4": 0.07, "B2GP-PLYP-D3(BJ)": 0.05, "CCSD(T)": -0.2}, {"member": "e⁻ + BiI3 → BiI2⁻ + I", "ωB97M-V": -0.8, "PBE0-D3(BJ)": -0.57, "r²SCAN-D4": -0.69, "B2GP-PLYP-D3(BJ)": -0.53, "CCSD(T)": -0.77}], "agreement": {"margin": 0.05, "all methods": {"on_each_member's_sign": {"agree": 2, "disagree": 1}, "on_each_pair's_order": {"agree": 3, "disagree": 0}}, "PBE0-D3(BJ) against ωB97M-V": {"on_each_member's_sign": {"agree": 2, "disagree": 1}, "on_each_pair's_order": {"agree": 3, "disagree": 0}, "mean_difference": 0.233, "mean_absolute_difference_as_percent_of_the_mean_size": 36.1, "mean_absolute_difference_in_changes_between_members_as_percent_of_their_mean_size": 5.2}, "r²SCAN-D4 against ωB97M-V": {"on_each_member's_sign": {"agree": 2, "disagree": 1}, "on_each_pair's_order": {"agree": 3, "disagree": 0}, "mean_difference": 0.187, "mean_absolute_difference_as_percent_of_the_mean_size": 28.9, "mean_absolute_difference_in_changes_between_members_as_percent_of_their_mean_size": 10.5}, "B2GP-PLYP-D3(BJ) against ωB97M-V": {"on_each_member's_sign": {"agree": 2, "disagree": 0, "too_close_to_tell": 1}, "on_each_pair's_order": {"agree": 3, "disagree": 0}, "mean_difference": 0.25, "mean_absolute_difference_as_percent_of_the_mean_size": 38.7, "mean_absolute_difference_in_changes_between_members_as_percent_of_their_mean_size": 3.5}, "CCSD(T) against ωB97M-V": {"on_each_member's_sign": {"agree": 3, "disagree": 0}, "on_each_pair's_order": {"agree": 3, "disagree": 0}, "mean_difference": 0.01, "mean_absolute_difference_as_percent_of_the_mean_size": 3.6, "mean_absolute_difference_in_changes_between_members_as_percent_of_their_mean_size": 2.9}}}]}